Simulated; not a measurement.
{"formula": "LaTaS4", "space_group": "I4_1/amd", "property": "Seebeck coefficient against doping and temperature", "of": {"carriers": "holes"}, "method": {"name": "Boltzmann equation at a constant relaxation time, on r²SCAN's bands with spin–orbit coupling and without rVV10", "program": "The DFT code and BoltzTraP2 26.3.1", "known_error": "In our only tests with gaps over 1 eV in r²SCAN, on three oxides and TiCoSb, whose gaps reach 2.2 eV, it fell short of all 14 measured coefficients, typically by a third."}, "notes": ["BoltzTraP2 interpolated the bands from 75 k-points that symmetry leaves distinct, and misses further points near the edges by about 2 meV.", "Each mass is that of one parabolic band with as many holes and the same conductivity or Seebeck coefficient.", "The values without an axis are for grains of all orientations side by side.", "While one sign of carrier conducts, the coefficient depends on how the relaxation time changes with energy, and not on its length. The second set of values has scattering in proportion to the density of states, which in doped crystals missed measurements by more, nearly always falling short, and sometimes had the wrong sign.", "The highest power factor is sought among the dopings of 10¹⁷ to 10²¹ per cm³ that give the coefficient the carriers' own sign, and leave the Fermi level within 0.5 eV of the gap.", "Doping only moves the Fermi level in the static crystal's bands, which is crude at 10²¹ per cm³. Phonon drag and polarons are left out, and whether the crystal can be so doped or so heated isn't calculated.", "The remaining notes are on the crystal's structure and ground state.", "The gap in r²SCAN+rVV10 is typically 20 to 30% too narrow, by our tests."], "values": {"net_doping_per_cm3": [1e+18, 1e+19, 1e+20, 1e+21], "seebeck_coefficient_microvolt_per_K": {"300 K": [613, 416, 225, 74], "600 K": [700, 501, 305, 121], "900 K": [746, 547, 350, 161]}, "seebeck_coefficient_with_scattering_by_density_of_states_microvolt_per_K": {"300 K": [549, 352, 168, 52], "600 K": [650, 452, 259, 96], "900 K": [703, 505, 309, 127]}, "seebeck_coefficient_by_axis_microvolt_per_K": {"a": {"300 K": [613, 415, 224, 64], "600 K": [693, 495, 298, 114], "900 K": [742, 544, 347, 161]}, "c": {"300 K": [613, 416, 227, 87], "600 K": [709, 511, 315, 131], "900 K": [750, 552, 354, 161]}}, "conductivity_over_relaxation_time_1e18_per_ohm_m_s": {"300 K": [0.017, 0.17, 1.7, 14], "600 K": [0.015, 0.15, 1.5, 13], "900 K": [0.013, 0.13, 1.3, 12]}, "conductivity_over_relaxation_time_by_axis_1e18_per_ohm_m_s": {"a": {"300 K": [0.016, 0.16, 1.6, 13], "600 K": [0.013, 0.13, 1.3, 11], "900 K": [0.011, 0.11, 1.1, 10]}, "c": {"300 K": [0.02, 0.2, 2.0, 18], "600 K": [0.018, 0.18, 1.8, 17], "900 K": [0.017, 0.17, 1.6, 15]}}, "fermi_level_below_the_valence_band_top_eV": {"300 K": [-0.12, -0.06, 0.01, 0.12], "600 K": [-0.3, -0.18, -0.05, 0.11], "900 K": [-0.5, -0.32, -0.14, 0.08]}, "conductivity_mass_in_electron_masses": {"300 K": [1.6, 1.6, 1.7, 2.0], "600 K": [1.9, 1.9, 1.9, 2.2], "900 K": [2.1, 2.1, 2.2, 2.4]}, "seebeck_mass_in_electron_masses": {"300 K": [2.5, 2.5, 2.6, 2.5], "600 K": [2.5, 2.5, 2.5, 2.3], "900 K": [2.4, 2.4, 2.3, 2.3]}, "highest_power_factor_over_relaxation_time_1e10_W_per_m_K2_s": {"300 K": 10, "600 K": 21, "900 K": 31}, "doping_at_that_power_factor_per_cm3": {"300 K": 3e+20, "600 K": 5e+20, "900 K": 9e+20}, "seebeck_coefficient_at_that_power_factor_microvolt_per_K": {"300 K": 140, "600 K": 168, "900 K": 170}, "gap_of_these_bands_eV": 1.97}, "structure": {"origin_choice": 2, "cell": {"a": 9.308, "c": 7.774}, "sites": [["La", "4a", 0, 0.75, 0.125], ["Ta", "4b", 0, 0.25, 0.375], ["S", "16h", 0, 0.0616, 0.1924]], "relaxed_in": "r²SCAN+rVV10", "starting_structure": "a calculated one from the Alexandria database"}, "ground_state": {"method": "r²SCAN+rVV10", "program": "dft", "energy_above_hull_meV_per_atom": 68, "magnetic_order": "none"}, "notes_on_the_results": {"notes": ["The bands have a gap of 1.97 eV, against a gap of 1.96 eV without spin–orbit coupling. r²SCAN puts empty f bands too low and filled ones too high, so these results would be unreliable if the narrow f bands of La lay near a band edge, which this calculation doesn't tell.", "Within 0.3 eV of their top, the valence bands have maxima at a point near k = (0.02, 0, 0.35) (2 valleys). Here k is in the reciprocal axes of the conventional cell. Valleys with a barrier of under 15 meV between them count as one."]}, "run_times": {"this_property": ["r²SCAN single point, 2 runs (12 atoms): 6 s (3×3×3 k-mesh) and 9 s (5×5×5 k-mesh) on 4 vCPUs (AMD EPYC).", "r²SCAN single point with band energies, 2 runs (12 atoms, 3×3×3 k-mesh): 9 s (bands at 9 k-points) and 11 s (bands at 37 k-points) on 4 vCPUs (AMD EPYC).", "r²SCAN+SOC single point with band energies, 3 runs (12 atoms, 3×3×3 k-mesh): from 8 s (bands at 18 k-points) to 19 s (bands at 81 k-points) on 16 vCPUs, summing to 37 s.", "BoltzTraP2, band interpolation and Boltzmann transport (12 atoms, 14 bands, 75 irreducible k-points): 5 s on 4 vCPUs (AMD EPYC).", "BoltzTraP2, band interpolation and search for valleys (12 atoms, 14 bands, 75 irreducible k-points): 3 s on 4 vCPUs (AMD EPYC).", "Together these used 13 vCPU-minutes."]}}